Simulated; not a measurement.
{"material": "amorphous SiO₂/largely crystalline HfO₂ with an oxide layer of 50% Mg and 50% Nb, at 10.9×10¹⁴ cations/cm²", "family": "thinner and thicker dipole layers between amorphous silica and largely crystalline hafnia", "design": {"dopant": "Mg", "codopant": "Nb", "share": 50, "cations": 12}, "added_cations_1e14_per_cm2": {"Mg": 5.44, "Nb": 5.44}, "method": "Learned potentials made this structure. NEP89 quenched the two films, and PET-MAD relaxed them, and then, with every mass set to 25 u, melted the middle of the stack at 5000 K, held it at 3200 K for 4.5 ps, cooled it to 1400 K in 9 ps and then to 100 K, and relaxed it. r²SCAN at 500 eV (PAW, Γ point, dipole correction) then relaxed it for up to 12 steps, towards 0.12 eV/Å. Atoms tagged 0 stayed where the potentials put them, and those tagged 2 moved as one body. The undoped stacks' and crystalline oxides' values were calculated beforehand in the DFT code, with the same PAW files. A threshold shift is the vacuum step of a blank, which is the same stack with a layer of HfO₂, less this stack's. The blank's layer has as many cations as this one. What HSE06 adds to the blank is taken from a blank with eight. No cell was tested for whether bonds still join the silica to the hafnia.", "check_against_measurements": "At this dose the method failed its check. With La, Al and Y, mean shifts from the blank were 0.37 V off, where predicting no shift gives 0.29, though the three came out in the measured order. From the stack with no layer, which wasn't the check's zero, they were 0.20 V off. The measured values were interpolated or scaled from other doses, and the other elements and quantities are unchecked at this one. Measured with Mg alone, in other stacks: −0.2 V (Ritzenthaler et al., ICICDT 2015) and −0.5 V (Sato et al., VLSI Symposium 2008), both at unknown doses. No measured shift was compared for Nb.", "limits": "There is no silicon channel, gate metal or fixed charge, and the layer was put at the interface by hand. The potentials have no explicit long-range electrostatics. PET-MAD's energies favour large dipoles more than r²SCAN's do, so it probably exaggerates differences between layers. The slab's free faces can set its gap. The melt's height is fixed by an assumed volume for each oxide, which the added thickness mostly repeats.", "note": "This is one small glass. Its step scatters from glass to glass by 0.6 to 1.2 V, depending on the layer, so only the mean of many is a prediction. A state's shares are as the DFT code divides it among the atoms, and another division would give other shares.", "zero_of_the_shifts": "The blank only adds HfO₂ to HfO₂, which should shift nothing, yet its vacuum step lies 0.41 ± 0.05 V from that of the stack with no layer, for an unknown cause. So the zero of these shifts is unsure by about that much, and those from the blank were mostly more negative than the measured ones. This layer's mean shift is negative from the blank and positive from the stack with no layer, so the calculation doesn't show which way it moves a threshold.", "threshold_shift_of_all_cells_V": {"mean": -0.16, "standard_error": 0.075, "cells": 128, "mean_from_the_stack_with_no_layer": 0.25}, "r2SCAN": {"vacuum_step_hafnia_less_silica_eV": -1.965, "slab_gap_eV": 2.834, "highest_filled_state_shares": {"Si": 0.03, "O": 0.94, "Hf": 0.0, "Nb": 0.01, "Mg": 0.01}, "lowest_empty_state_shares": {"Si": 0.0, "O": 0.31, "Hf": 0.03, "Nb": 0.65, "Mg": 0.01}, "threshold_shift_V": 0.381, "largest_force_left_eV_per_angstrom": 0.08, "dopants": {"Mg": {"effective_coordination_number": 4.33, "oxygen_bond_angstrom": 2.01, "share_of_its_oxygens_on_Si": 0.38, "share_of_its_oxygens_on_Hf": 0.33}, "Nb": {"effective_coordination_number": 4.39, "oxygen_bond_angstrom": 1.911, "share_of_its_oxygens_on_Si": 0.11, "share_of_its_oxygens_on_Hf": 0.61}}, "Si_O_Si_bridges": 43, "oxygens_on_one_Si": 10, "O_O_bonds": 0}, "structure_from_the_learned_potentials": {"cell_angstrom": [10.5, 10.5, 30.0], "elements": "Si Si O O O O O Si O O Si O O O Si O O O Si O O Si Si O O O O Si O O O O Si O Si O Si O Si O O O O O Si O Si Si Si O O Si Si O O O O O O Si O O O O O Si O Si Si O Si O O O O Hf O Hf Hf Hf O O O O O O Hf Hf Hf O O O Hf Hf Hf O O O O O Hf O O O O Hf Hf O O Hf O Hf O O O Hf Hf O O O Hf Hf O O Hf O Hf Hf O Hf O Hf O O O O O O O O O O O O O O Nb Nb O Mg O O O O O Mg O Nb O O O O Nb Mg O Mg Nb O O Mg O O Nb O Mg O O", "tags": "000111010100000011001001000110110001111011011111100000000101101100010110222122122112112112122112112122221111222212121212121111222122111111112222111111111111111111111111111111111", "positions_angstrom": [[7.484, 8.54, 6.232], [7.099, 0.85, 6.22], [1.597, 6.34, 5.889], [5.354, 0.338, 12.09], [5.621, 4.465, 12.377], [8.184, 0.738, 11.657], [4.735, 9.194, 8.898], [2.403, 9.249, 12.022], [6.748, 2.186, 5.354], [1.92, 0.081, 12.756], [2.865, 2.581, 6.357], [6.34, 3.605, 7.464], [8.898, 7.745, 6.278], [1.711, 3.65, 5.92], [1.023, 4.974, 6.531], [5.766, 0.5, 7.12], [4.118, 3.863, 10.183], [8.648, 4.609, 12.545], [5.43, 6.338, 5.995], [4.28, 2.982, 5.716], [6.345, 2.531, 10.85], [6.027, 9.98, 8.37], [9.657, 0.68, 8.05], [10.067, 3.066, 11.267], [5.428, 6.012, 7.61], [2.886, 7.628, 7.846], [1.308, 4.886, 8.133], [3.528, 7.506, 14.091], [1.808, 6.316, 10.354], [9.919, 5.189, 6.339], [6.58, 0.257, 9.643], [0.708, 5.283, 12.474], [6.574, 5.019, 8.247], [10.076, 2.051, 8.845], [5.82, 3.424, 5.923], [1.87, 2.58, 10.221], [5.626, 1.029, 10.717], [6.865, 2.422, 13.782], [1.712, 6.476, 11.997], [6.456, 7.503, 5.565], [2.984, 6.16, 13.085], [9.951, 5.338, 10.17], [7.07, 8.876, 7.78], [1.292, 7.999, 12.302], [5.609, 3.97, 10.836], [6.466, 4.931, 9.847], [9.941, 4.653, 11.629], [5.986, 3.833, 13.86], [9.247, 10.324, 10.861], [3.097, 2.569, 7.956], [2.08, 8.963, 5.76], [1.762, 10.338, 6.59], [2.645, 7.499, 6.242], [8.332, 1.097, 7.24], [2.472, 10.2, 8.034], [7.482, 9.965, 5.42], [10.321, 6.966, 8.29], [2.668, 9.045, 10.376], [4.007, 6.961, 5.552], [0.657, 5.915, 9.242], [2.32, 7.571, 15.209], [2.395, 1.121, 5.836], [9.235, 10.106, 9.214], [4.211, 1.297, 9.926], [0.201, 0.15, 6.92], [9.241, 6.435, 7.168], [7.943, 5.784, 7.86], [0.37, 2.059, 10.275], [3.154, 8.936, 8.768], [9.33, 8.941, 11.699], [3.329, 2.575, 9.546], [5.884, 4.93, 5.267], [5.63, 4.074, 22.716], [5.632, 7.575, 22.709], [8.158, 0.581, 22.91], [0.095, 7.433, 20.626], [8.155, 7.579, 22.907], [4.374, 0.574, 24.293], [5.43, 0.643, 20.687], [9.623, 4.077, 24.305], [2.904, 7.571, 22.9], [3.462, 8.243, 17.742], [6.882, 5.954, 20.783], [0.383, 0.587, 22.712], [4.52, 5.734, 17.163], [1.43, 5.763, 21.078], [4.375, 4.072, 24.299], [4.189, 3.855, 16.66], [2.702, 9.311, 19.413], [5.663, 2.326, 24.673], [9.5, 4.162, 15.618], [0.379, 4.075, 22.722], [9.624, 7.578, 24.294], [5.304, 7.463, 16.972], [0.31, 4.153, 20.501], [3.224, 2.32, 24.728], [1.502, 9.418, 21.085], [9.501, 2.352, 20.469], [0.415, 9.329, 24.656], [4.21, 3.622, 18.798], [1.792, 9.325, 23.189], [0.381, 7.573, 22.712], [2.908, 0.578, 22.903], [3.225, 9.322, 24.714], [2.324, 4.226, 15.964], [0.109, 0.506, 20.61], [5.287, 4.077, 20.498], [4.196, 2.306, 20.885], [8.474, 5.832, 24.727], [9.627, 0.578, 24.297], [5.634, 0.585, 22.714], [1.788, 2.325, 23.202], [9.339, 4.272, 18.725], [5.663, 9.326, 24.661], [4.344, 5.841, 20.533], [7.04, 5.827, 23.199], [2.798, 2.228, 19.309], [8.155, 4.078, 22.919], [6.901, 3.914, 19.183], [3.225, 5.827, 24.725], [5.356, 7.497, 20.63], [7.042, 9.329, 23.197], [1.512, 2.296, 21.022], [6.785, 9.445, 21.069], [7.994, 9.284, 19.467], [6.796, 2.184, 21.021], [4.372, 7.572, 24.289], [1.787, 5.822, 23.201], [8.476, 9.328, 24.725], [0.511, 3.901, 16.783], [0.414, 5.829, 24.673], [7.039, 2.328, 23.204], [4.17, 9.137, 20.76], [9.39, 7.157, 14.277], [9.48, 5.724, 20.721], [1.321, 3.539, 18.759], [6.155, 8.223, 18.872], [3.489, 1.841, 17.135], [9.481, 9.272, 20.896], [1.46, 0.495, 19.0], [8.476, 2.327, 24.733], [5.663, 5.826, 24.665], [0.415, 2.324, 24.676], [2.904, 4.074, 22.916], [5.448, 9.882, 16.535], [0.528, 9.019, 17.037], [8.116, 2.363, 19.121], [0.844, 1.281, 14.117], [4.089, 0.466, 19.077], [8.399, 2.546, 12.395], [7.8, 9.572, 14.183], [5.962, 2.472, 16.622], [8.579, 2.182, 17.386], [1.838, 2.688, 13.55], [0.655, 6.006, 17.134], [6.838, 0.407, 13.218], [0.722, 1.828, 16.091], [1.586, 7.573, 16.999], [0.121, 9.891, 14.582], [4.863, 7.386, 14.981], [6.91, 4.71, 14.841], [9.241, 0.314, 18.936], [5.186, 0.932, 17.375], [8.663, 5.411, 14.368], [9.694, 1.823, 13.711], [2.713, 4.294, 13.978], [8.059, 5.699, 19.131], [6.64, 0.766, 18.896], [8.934, 7.539, 19.141], [0.08, 0.423, 17.301], [7.155, 6.247, 17.642], [3.642, 8.642, 12.95], [9.38, 8.856, 13.665], [1.423, 7.742, 19.141], [7.814, 3.069, 15.725], [4.526, 3.746, 14.598], [0.198, 0.614, 10.937]]}, "structure_after_r2SCAN": {"cell_angstrom": [10.5, 10.5, 30.0], "elements": "Si Si O O O O O Si O O Si O O O Si O O O Si O O Si Si O O O O Si O O O O Si O Si O Si O Si O O O O O Si O Si Si Si O O Si Si O O O O O O Si O O O O O Si O Si Si O Si O O O O Hf O Hf Hf Hf O O O O O O Hf Hf Hf O O O Hf Hf Hf O O O O O Hf O O O O Hf Hf O O Hf O Hf O O O Hf Hf O O O Hf Hf O O Hf O Hf Hf O Hf O Hf O O O O O O O O O O O O O O Nb Nb O Mg O O O O O Mg O Nb O O O O Nb Mg O Mg Nb O O Mg O O Nb O Mg O O", "tags": "000111010100000011001001000110110001111011011111100000000101101100010110222122122112112112122112112122221111222212121212121111222122111111112222111111111111111111111111111111111", "positions_angstrom": [[7.484, 8.54, 6.232], [7.099, 0.85, 6.22], [1.597, 6.34, 5.889], [5.335, 0.261, 12.026], [5.756, 4.437, 12.313], [8.234, 0.567, 11.544], [4.735, 9.194, 8.898], [2.496, 8.993, 11.993], [6.748, 2.186, 5.354], [1.963, -0.235, 12.791], [2.865, 2.581, 6.357], [6.34, 3.605, 7.464], [8.898, 7.745, 6.278], [1.711, 3.65, 5.92], [1.023, 4.974, 6.531], [5.766, 0.5, 7.12], [4.15, 3.852, 10.172], [8.664, 4.51, 12.531], [5.43, 6.338, 5.995], [4.28, 2.982, 5.716], [6.354, 2.483, 10.788], [6.027, 9.98, 8.37], [9.657, 0.68, 8.05], [10.07, 3.011, 11.222], [5.428, 6.012, 7.61], [2.886, 7.628, 7.846], [1.308, 4.886, 8.133], [3.805, 7.08, 13.76], [1.844, 6.226, 10.261], [9.919, 5.189, 6.339], [6.589, 0.262, 9.619], [0.773, 5.129, 12.414], [6.574, 5.019, 8.247], [10.076, 2.051, 8.845], [5.82, 3.424, 5.923], [1.887, 2.609, 10.215], [5.601, 1.0, 10.678], [6.957, 2.208, 13.509], [1.811, 6.258, 11.884], [6.456, 7.503, 5.565], [3.192, 5.829, 12.728], [9.944, 5.323, 10.176], [7.07, 8.876, 7.78], [1.41, 7.752, 12.319], [5.658, 3.942, 10.789], [6.508, 4.921, 9.838], [9.944, 4.59, 11.612], [6.088, 3.597, 13.685], [9.374, 10.212, 10.819], [3.097, 2.569, 7.956], [2.08, 8.963, 5.76], [1.762, 10.338, 6.59], [2.645, 7.499, 6.242], [8.332, 1.097, 7.24], [2.472, 10.2, 8.034], [7.482, 9.965, 5.42], [10.321, 6.966, 8.29], [2.655, 8.948, 10.352], [4.007, 6.961, 5.552], [0.632, 5.891, 9.219], [2.622, 6.996, 14.89], [2.395, 1.121, 5.836], [9.332, 10.049, 9.182], [4.182, 1.279, 9.916], [0.201, 0.15, 6.92], [9.241, 6.435, 7.168], [7.943, 5.784, 7.86], [0.408, 2.032, 10.248], [3.154, 8.936, 8.768], [9.538, 8.837, 11.659], [3.341, 2.581, 9.531], [5.884, 4.93, 5.267], [5.925, 3.365, 22.225], [5.927, 6.866, 22.218], [8.452, -0.128, 22.419], [0.409, 6.742, 20.146], [8.45, 6.87, 22.416], [4.668, -0.135, 23.802], [5.71, -0.056, 20.19], [9.918, 3.368, 23.814], [3.198, 6.862, 22.409], [3.805, 7.591, 17.342], [7.186, 5.282, 20.294], [0.678, -0.122, 22.22], [4.809, 5.153, 16.814], [1.721, 5.06, 20.614], [4.67, 3.363, 23.807], [4.367, 3.291, 16.301], [2.987, 8.679, 18.932], [5.958, 1.617, 24.182], [9.629, 3.748, 15.358], [0.674, 3.365, 22.231], [9.918, 6.868, 23.803], [5.607, 6.848, 16.537], [0.59, 3.46, 20.059], [3.519, 1.611, 24.236], [1.79, 8.724, 20.598], [9.786, 1.649, 19.972], [0.71, 8.62, 24.165], [4.496, 2.982, 18.387], [2.087, 8.616, 22.698], [0.676, 6.864, 22.22], [3.202, -0.132, 22.411], [3.52, 8.613, 24.223], [2.515, 3.814, 15.713], [0.392, -0.174, 20.112], [5.599, 3.389, 20.039], [4.495, 1.608, 20.428], [8.769, 5.123, 24.235], [9.922, -0.131, 23.805], [5.929, -0.125, 22.223], [2.083, 1.615, 22.71], [9.656, 3.571, 18.25], [5.958, 8.616, 24.169], [4.654, 5.152, 20.113], [7.334, 5.118, 22.707], [3.067, 1.574, 18.866], [8.45, 3.369, 22.428], [7.208, 3.248, 18.712], [3.52, 5.118, 24.233], [5.644, 6.816, 20.144], [7.337, 8.62, 22.706], [1.788, 1.605, 20.57], [7.087, 8.738, 20.586], [8.312, 8.58, 18.99], [7.093, 1.491, 20.543], [4.667, 6.863, 23.797], [2.082, 5.113, 22.71], [8.771, 8.619, 24.234], [0.658, 3.438, 16.495], [0.709, 5.12, 24.181], [7.334, 1.619, 22.712], [4.473, 8.468, 20.264], [9.384, 6.948, 14.242], [9.773, 5.039, 20.242], [1.643, 2.953, 18.367], [6.488, 7.551, 18.394], [3.689, 1.261, 16.717], [9.779, 8.587, 20.42], [1.745, -0.134, 18.56], [8.771, 1.618, 24.241], [5.958, 5.117, 24.174], [0.71, 1.615, 24.184], [3.199, 3.364, 22.425], [5.648, 9.28, 16.066], [1.011, 8.452, 16.763], [8.383, 1.668, 18.634], [0.843, 1.059, 13.879], [4.352, -0.187, 18.603], [8.443, 2.392, 12.218], [7.782, 9.3, 14.002], [6.165, 1.869, 16.156], [8.786, 1.506, 16.892], [1.719, 2.511, 13.276], [0.748, 5.5, 16.782], [6.902, 0.199, 13.034], [0.938, 1.442, 15.805], [1.898, 6.918, 16.662], [0.016, 9.69, 14.693], [5.175, 6.845, 14.544], [6.949, 4.359, 14.797], [9.504, -0.366, 18.437], [5.41, 0.329, 16.903], [8.692, 5.171, 14.416], [9.607, 1.531, 13.635], [2.807, 3.99, 13.726], [8.372, 5.023, 18.657], [6.884, 0.125, 18.406], [9.278, 6.858, 18.674], [0.25, -0.226, 16.664], [7.535, 5.609, 17.165], [3.812, 8.362, 12.773], [9.404, 8.637, 13.613], [1.829, 6.984, 18.747], [8.057, 2.515, 15.282], [4.592, 3.31, 14.253], [0.286, 0.588, 10.944]]}, "run_times": ["melt and quench of 2 cells with the learned potential PET-MAD, 64 runs (177 atoms): 2,523 to 6,088 s each on 4 vCPUs (AMD EPYC, Intel Xeon).", "r²SCAN relaxation, 128 runs (177 atoms): 108 to 919 s each on 16 vCPUs (AMD EPYC, Intel Xeon).", "HSE06 single point, 4 runs (177 atoms): 481 to 632 s each on 16 vCPUs (AMD EPYC)."]}